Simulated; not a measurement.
{"series": "added O (3/2 for each (1×1) cell), on bare (100) faces of the class: group IV", "what_changes": "the material, and with it the slab's cell and thickness", "about": "These values are gathered from the members' own records, and the series may have further members that aren't given here. A pair of members is compared in the methods that have both. The methods disagree on it if two put it in opposite orders, each by more than any stated margin, and it's otherwise too close to tell if one is within that margin. Signs are counted likewise. A percentage is null where the mean size is within the margin. Agreement between methods doesn't show that they're right.", "quantities": [{"quantity": "the mean energy of 1/2 O₂(g) → O(surface), in eV", "methods_and_checks": ["r²SCAN+rVV10, on the lowest structures that a search on learned potentials and DFT's relaxations found. A mean or a change counts from the starting surface. RPBE, rev-vdW-DF2 and HSE06 are single points on the r²SCAN+rVV10 structures and lattice, and of those only rev-vdW-DF2 has dispersion. The cell keeps the untreated lattice, so a modified layer can be strained. Energies have no zero-point, thermal or spin–orbit terms, and none is a barrier. Against measurements, r²SCAN+rVV10 overbound atoms on metals by a mean 12% of their bonds (28% for halogens), where RPBE erred by 5%, and its shifts of levels were off by 38%. Both missed our marks. No binding energy was checked on a semiconductor."], "members": [{"member": "bare Ge(100), with buckled dimers (p(2×2)), at 9.4 per nm²", "note": "Back bonds broken in the cell: 13. Added atoms that lie beneath a neighbour: 7. Atoms other than H, N, O, S and halogens that lie over 1.2 Å from the starting places that they best match: 4 Ge (up to 4.6 Å; 2 lifted by over 1.5 Å, and at most 3.2). New bonds among the surface's own atoms: 1 Ge–Ge.", "r²SCAN+rVV10": -2.81, "RPBE": -2.37, "rev-vdW-DF2": -2.7, "HSE06": -2.63}, {"member": "bare Si₀.₅Ge₀.₅(100), with buckled dimers (p(2×2)), at 9.8 per nm²", "note": "Back bonds broken in the cell: 15. Added atoms that lie beneath a neighbour: 4. Atoms other than H, N, O, S and halogens that lie over 1.2 Å from the starting places that they best match: 3 Ge (up to 4.9 Å; 1 lifted by over 1.5 Å, and at most 2.3) and 3 Si (up to 3.5 Å; 1 lifted by over 1.5 Å, and at most 1.5). New bonds among the surface's own atoms: 1 Ge–Si and 4 Ge–Ge.", "r²SCAN+rVV10": -4.24, "RPBE": -3.64, "rev-vdW-DF2": -4.05, "HSE06": -4.06}, {"member": "bare diamond(100), with symmetric dimers (2×1), at 23.7 per nm²", "note": "Back bonds broken in the cell: 20. Added atoms that lie beneath a neighbour: 4. Atoms other than H, N, O, S and halogens that lie over 1.2 Å from the starting places that they best match: 4 C (up to 3.9 Å; 4 lifted by over 1.5 Å, and at most 2.5). New bonds among the surface's own atoms: 4 C–C.", "r²SCAN+rVV10": -2.57, "RPBE": -2.11, "rev-vdW-DF2": -2.48, "HSE06": -2.45}], "agreement": {"margin": 0.03, "all methods": {"on_each_member's_sign": {"agree": 3, "disagree": 0}, "on_each_pair's_order": {"agree": 3, "disagree": 0}}, "RPBE against r²SCAN+rVV10": {"on_each_member's_sign": {"agree": 3, "disagree": 0}, "on_each_pair's_order": {"agree": 3, "disagree": 0}, "mean_difference": 0.5, "mean_absolute_difference_as_percent_of_the_mean_size": 15.6, "mean_absolute_difference_in_changes_between_members_as_percent_of_their_mean_size": 9.6}, "rev-vdW-DF2 against r²SCAN+rVV10": {"on_each_member's_sign": {"agree": 3, "disagree": 0}, "on_each_pair's_order": {"agree": 3, "disagree": 0}, "mean_difference": 0.13, "mean_absolute_difference_as_percent_of_the_mean_size": 4.1, "mean_absolute_difference_in_changes_between_members_as_percent_of_their_mean_size": 6.0}, "HSE06 against r²SCAN+rVV10": {"on_each_member's_sign": {"agree": 3, "disagree": 0}, "on_each_pair's_order": {"agree": 3, "disagree": 0}, "mean_difference": 0.16, "mean_absolute_difference_as_percent_of_the_mean_size": 5.0, "mean_absolute_difference_in_changes_between_members_as_percent_of_their_mean_size": 3.6}}}, {"quantity": "the rise of the vacuum level over the slab's inside, in eV", "methods_and_checks": ["r²SCAN+rVV10, on the lowest structures that a search on learned potentials and DFT's relaxations found. A mean or a change counts from the starting surface. RPBE, rev-vdW-DF2 and HSE06 are single points on the r²SCAN+rVV10 structures and lattice, and of those only rev-vdW-DF2 has dispersion. The cell keeps the untreated lattice, so a modified layer can be strained. Energies have no zero-point, thermal or spin–orbit terms, and none is a barrier. Against measurements, r²SCAN+rVV10 overbound atoms on metals by a mean 12% of their bonds (28% for halogens), where RPBE erred by 5%, and its shifts of levels were off by 38%. Both missed our marks. No binding energy was checked on a semiconductor. A rebuilt layer's shift of levels depends on the structure that its search ended in, which all the methods share. In 76 such layers a second search moved it by a mean 22% (0.24 eV) in r²SCAN+rVV10, and by up to 2 eV, with a change of sign. It moved 78 plain overlayers' shifts by a mean 4%, and seven of those by 0.05 to 0.5 eV."], "members": [{"member": "bare Ge(100), with buckled dimers (p(2×2)), at 9.4 per nm²", "r²SCAN+rVV10": 0.65, "RPBE": 0.62, "rev-vdW-DF2": 0.64, "HSE06": 0.74}, {"member": "bare Si₀.₅Ge₀.₅(100), with buckled dimers (p(2×2)), at 9.8 per nm²", "r²SCAN+rVV10": 0.02, "RPBE": 0.05, "rev-vdW-DF2": 0.09, "HSE06": 0.06}, {"member": "bare diamond(100), with symmetric dimers (2×1), at 23.7 per nm²", "r²SCAN+rVV10": 3.34, "RPBE": 3.13, "rev-vdW-DF2": 3.13, "HSE06": 3.49}], "agreement": {"margin": 0.03, "all methods": {"on_each_member's_sign": {"agree": 2, "disagree": 0, "too_close_to_tell": 1}, "on_each_pair's_order": {"agree": 3, "disagree": 0}}, "RPBE against r²SCAN+rVV10": {"on_each_member's_sign": {"agree": 2, "disagree": 0, "too_close_to_tell": 1}, "on_each_pair's_order": {"agree": 3, "disagree": 0}, "mean_difference": -0.07, "mean_absolute_difference_as_percent_of_the_mean_size": 6.7, "mean_absolute_difference_in_changes_between_members_as_percent_of_their_mean_size": 7.2}, "rev-vdW-DF2 against r²SCAN+rVV10": {"on_each_member's_sign": {"agree": 2, "disagree": 0, "too_close_to_tell": 1}, "on_each_pair's_order": {"agree": 3, "disagree": 0}, "mean_difference": -0.05, "mean_absolute_difference_as_percent_of_the_mean_size": 7.2, "mean_absolute_difference_in_changes_between_members_as_percent_of_their_mean_size": 8.4}, "HSE06 against r²SCAN+rVV10": {"on_each_member's_sign": {"agree": 2, "disagree": 0, "too_close_to_tell": 1}, "on_each_pair's_order": {"agree": 3, "disagree": 0}, "mean_difference": 0.0933, "mean_absolute_difference_as_percent_of_the_mean_size": 7.0, "mean_absolute_difference_in_changes_between_members_as_percent_of_their_mean_size": 3.3}}}]}